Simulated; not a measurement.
{"formula": "Sr3BN3", "space_group": "P4/mmm", "property": "electric field gradients and quadrupole couplings", "method": {"name": "r²SCAN", "program": "dft", "known_error": "In our tests on 74 crystals, 83 quadrupole couplings of various elements lay typically 10% from the measured ones, and within 25% four times in five, though small ones can be far off."}, "notes": ["The gradients are for atoms at rest. Vzz is the tensor's principal value of largest size. A coupling is the size of eQVzz/h, for the isotope's tabulated quadrupole moment Q (Stone, IAEA, INDC(NDS)-0833, 2021). A site's number counts its element's sites in the structure's order."], "values": {"sites": {"Sr1": {"Vzz_1e21_V_per_m2": 13.8, "asymmetry": 0.0, "isotope": "87Sr", "quadrupole_coupling_size_MHz": 102, "highest_NQR_line_MHz": 17.0}, "Sr2": {"Vzz_1e21_V_per_m2": 3.54, "asymmetry": 0.0, "isotope": "87Sr", "quadrupole_coupling_size_MHz": 26.1, "highest_NQR_line_MHz": 4.35}, "B": {"Vzz_1e21_V_per_m2": -3.46, "asymmetry": 0.0, "Vzz_axis": "along c (towards a neighbouring N)", "isotope": "11B", "quadrupole_coupling_size_MHz": 3.4, "highest_NQR_line_MHz": 1.7}, "N1": {"Vzz_1e21_V_per_m2": -0.79, "asymmetry": 0.0, "isotope": "14N", "quadrupole_coupling_size_MHz": 0.389, "highest_NQR_line_MHz": 0.292}, "N2": {"Vzz_1e21_V_per_m2": -0.48, "asymmetry": 0.0, "isotope": "14N", "quadrupole_coupling_size_MHz": 0.239, "highest_NQR_line_MHz": 0.179}}}, "structure": {"cell": {"a": 3.825, "c": 8.395}, "sites": [["Sr", "1a", 0, 0, 0], ["Sr", "2h", 0.5, 0.5, 0.2858], ["B", "1b", 0, 0, 0.5], ["N", "1c", 0.5, 0.5, 0], ["N", "2g", 0, 0, 0.3392]], "relaxed_in": "r²SCAN", "starting_structure": "a calculated one from the Open Quantum Materials Database"}, "ground_state": {"method": "r²SCAN", "program": "dft", "energy_above_hull_meV_per_atom": 0, "magnetic_order": "none"}, "notes_on_the_results": {"notes": ["By Löwdin's projections, B's p orbital along the axis of Vzz holds 0.81 electrons, and the two across it 0.68 each on average. These counts move charge from anions to cations, so they compare only between sites with like neighbours, and to about 0.03 electron. In our tests an imbalance of under 0.2 electron followed the gradient poorly.", "The remaining notes are on the crystal's structure and ground state.", "At its size, the gap in r²SCAN is typically 20 to 40% too narrow, by our tests, and can be under half the real one."]}, "run_times": {"this_property": ["r²SCAN single point with electric field gradients (7 atoms, 294 k-points): 5 s on 4 vCPUs (AMD EPYC).", "r²SCAN single point (7 atoms, 294 k-points): 9 s on 4 vCPUs (AMD EPYC).", "Together these used 56 vCPU-seconds."]}}